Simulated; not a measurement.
{"formula": "CsAuBr2Cl", "space_group": "I4/mmm", "property": "Mössbauer parameters", "of": {"nucleus": "197Au"}, "method": {"name": "r²SCAN+rVV10", "program": "dft", "known_error": "Those of linear gold(I) were 11 to 38% too small, and those of square-planar gold(III) up to 1.9 mm/s off, most of all where the measured one is near zero."}, "notes": ["Spin–orbit coupling is left out, which can move the gradients at and beside Au. In our tests it moved some heavy elements' by next to nothing, and Bi's in Bi₂Se₃ by over half."], "caution": "The crystal's structure or ground state is in some doubt; see the notes after the results.", "values": {"sites": {"Au1": {"isomer_shift_mm_per_s": null, "quadrupole_splitting_mm_per_s": 0.42, "Vzz_1e21_V_per_m2": 3.96, "asymmetry": 0, "Vzz_axis": "along c"}, "Au2": {"isomer_shift_mm_per_s": null, "quadrupole_splitting_mm_per_s": -3.4, "Vzz_1e21_V_per_m2": -32.0, "asymmetry": 0, "Vzz_axis": "along c (towards a neighbouring Cl)"}}}, "structure": {"cell": {"a": 7.651, "c": 10.895}, "sites": [["Cs", "4d", 0, 0.5, 0.25], ["Au", "2a", 0, 0, 0], ["Au", "2b", 0, 0, 0.5], ["Br", "8h", 0.23, 0.23, 0], ["Cl", "4e", 0, 0, 0.2873]], "relaxed_in": "r²SCAN+rVV10", "starting_structure": "a calculated one, made by putting other elements into a structure from the Materials Project or the Crystallography Open Database and relaxing it with the learned potential PET-OMat"}, "ground_state": {"method": "r²SCAN+rVV10", "program": "dft", "energy_above_hull_meV_per_atom": 0, "magnetic_order": "none"}, "notes_on_the_results": {"notes": ["The parameters are for atoms at rest. Velocities are for the γ ray of 77.3 keV. The splitting has the sign of eQVzz, for the ground level's tabulated quadrupole moment Q of +547 mb (Stone, IAEA, INDC(NDS)-0833, 2021). A site's number counts its element's sites in the structure's order.", "At Au1 the isomer shift comes out as −0.07 mm/s.", "At Au2 the isomer shift comes out as −0.38 mm/s.", "By Löwdin's projections in the DFT code, Au1's d orbitals hold 9.45 electrons, and dxy + dx²−y² − (dxz + dyz)/2 − dz² is −0.41, with z along the axis of Vzz; Au2's d orbitals hold 9.57 electrons, and dxy + dx²−y² − (dxz + dyz)/2 − dz² is +0.24, with z along the axis of Vzz. These counts move charge from anions to cations, so they compare only between sites with like neighbours, and to about 0.03 electron. A positive imbalance makes Vzz more positive, but uneven p orbitals, which aren't counted, often outweigh it.", "The isomer shift is against a source in Pt, from the density at the nucleus by a straight line that is fitted to the measured shifts of 12 sites. It misses those by nearly a fifth of their range, so the shift isn't given as a value.", "The remaining notes are on the crystal's structure and ground state.", "In r²SCAN+rVV10, a gap as narrow as this crystal's is often half the real one, or less."]}, "run_times": {"this_property": ["r²SCAN+rVV10 single point with electric field gradients (10 atoms, 5×5×5 k-mesh): 22 s on 4 vCPUs (Intel Xeon).", "r²SCAN+rVV10 single point (10 atoms, 5×5×5 k-mesh): 22 s on 4 vCPUs (AMD EPYC).", "Together these used 2.9 vCPU-minutes."]}}